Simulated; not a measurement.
{"formula": "GaAs", "space_group": "F-43m", "property": "point defect", "of": {"defect": "F on As's site"}, "method": {"name": "r²SCAN supercell at one k-point, searched from several starting structures in PBEsol, corrected for its size, and set against HSE06's band edges, with the energies of the states that are stable or nearly so from a larger supercell of 128 atoms", "program": "VASP 6.6.1, with our DFT code for the band edges and the permittivity, and pydefect 0.10.1 for the correction", "known_error": "This sort of defect wasn't checked systematically, but donors' levels deeper than 0.1 eV were 0.4 eV from measured ones on average, and anion vacancies' 0.6 eV; formation energies were 0.5 eV off for Schottky and Frenkel pairs, nearly all in halides, and a like calculation of neutral oxygen vacancies was 0.8 eV off; those tests had no larger supercell."}, "notes": ["F₂ is taken as no richer than at 1000 K and 1 bar, and all else is at 0 K."], "caution": "Some of these results are doubtful; see the notes after them.", "structure": {"cell": {"a": 5.666}, "sites": [["Ga", "4a", 0, 0, 0], ["As", "4c", 0.25, 0.25, 0.25]], "relaxed_in": "r²SCAN", "starting_structure": "a measured one from the Crystallography Open Database"}, "values": {"host_band_gap_eV": 1.35, "stable_charges": [2, 0, -2], "transition_levels": [{"charges": "+2/0", "above_valence_band_eV": 0.43, "below_conduction_band_eV": 0.92}, {"charges": "0/-2", "above_valence_band_eV": 1.27, "below_conduction_band_eV": 0.08}], "formation_energy_with_fermi_level_at_valence_band_top_eV": {"+2": 1.3, "+1": 1.88, "0": 2.17, "-1": 3.56, "-2": 4.72, "-3": 6.77, "-4": 8.29}, "formation_energy_with_fermi_level_in_mid_gap_eV": 2.17, "growth_for_these_energies": {"favours_the_defect": "most", "chemical_potentials_from_elements_at_0_K_eV": {"F": -3.87, "As": -0.91}, "in_equilibrium_with": ["elemental Ga", "solid GaF₃ from the Materials Project"]}, "capture_of_a_carrier": {"charge_before": 2, "captures": "electron", "zero_phonon_line_eV": 0.78, "relaxation_energy_eV": 0.32, "mean_phonon_energy_meV": 16, "huang_rhys_factor": 19.8, "classical_barrier_to_nonradiative_capture_eV": 0.17, "emission_peak_if_radiative_eV": 0.46, "emission_width_at_300_K_eV": 0.31}}, "ground_state": {"method": "r²SCAN", "program": "our DFT code", "energy_above_hull_meV_per_atom": 0, "magnetic_order": "none"}, "notes_on_the_results": {"notes": ["Charges from +2 to −4 were calculated, in a supercell of 54 atoms whose images lie 12.0 Å apart. There, at one mean-value k-point, away from Γ, VASP relaxed 24 defect structures with PBEsol, and then, with r²SCAN, the best at each charge that the defect held. A relaxation stops, often at its first step in the second functional, once it is predicted to gain under 4 meV more in the first or 8 meV in the second, and that gain is counted. One that runs out of steps may have up to 50 meV left. The size correction (after Kumagai and Oba) uses a static permittivity of 13.6.", "Aligned by the mean electrostatic potential, HSE06's valence-band top lies 0.16 eV below r²SCAN's, and its conduction-band bottom 0.25 eV above r²SCAN's, whose gap is 0.94 eV with the supercell's settings. Unless it is said below, a deep level stays put while those edges move, so its depth changes by that edge's shift.", "With r²SCAN, VASP also relaxed the states that are stable or nearly so in a larger supercell, of 128 atoms whose images lie 16.0 Å apart, and corrected them likewise. That changed their energies by −0.13 eV at +2, −0.08 eV at +1, −0.04 eV at 0, +0.17 eV at −1 and +0.10 eV at −2. The results include those changes, while the structures, the relaxation that follows a capture and any other state's energy are the first cell's. Counting from the valence-band top, the first cell alone gave (+2/0) at 0.39 eV; (0/−1) at 1.18 eV; (−1/−2) at 1.22 eV.", "The level (+2/0) takes more than one electron at once (negative U), and there the charge +1 lies 0.14 eV higher. The level (0/−2) takes more than one electron at once (negative U), and there the charge −1 lies 0.11 eV higher.", "At a charge of +2, it has 2 Ga at 2.04 to 2.08 Å, where As had 4 Ga at 2.45 Å (of which 2 Ga are now 3.40 to 3.50 Å away), and lies 0.8 Å off the site. At a charge of 0, it has 2 Ga at 2.05 Å, where As had 4 Ga at 2.45 Å (of which 2 Ga are now 2.96 to 2.99 Å away), and lies 1.1 Å off the site. At a charge of −2, it has 2 Ga at 2.02 Å, where As had 4 Ga at 2.45 Å (of which 2 Ga are now 2.91 Å away), and lies 1.4 Å off the site.", "At a charge of +2 the defect can capture an electron from the conduction-band bottom, which frees 0.78 eV. The atoms then move, by 4.3 amu^½ Å in mass-weighted distance, and give 0.32 eV to phonons, so the emission peaks at 0.46 eV. By the forces that set off that motion, the phonons' mean energy is 16 meV, and so the Huang–Rhys factor is 20. That makes the band 0.17 eV wide at half its height in the cold, and 0.31 eV at 300 K. The two states' parabolas cross 0.17 eV up, which is the classical barrier to capture without light. Any error in HSE06's gap passes into these energies. This capture is at the level (+2/+1), 0.58 eV above the valence-band top and 0.78 eV below the conduction-band bottom. That isn't among the levels above, since the state at a charge of +1 misses being stable by 0.14 eV where it comes nearest. In that state, with one unpaired electron and 46% of the atoms' spin on two Ga, it has 2 Ga at 2.02 to 2.08 Å, where As had 4 Ga at 2.45 Å (of which 2 Ga are now 3.09 to 3.24 Å away), and lies 0.8 Å off the site. Stiff modes rule the phonons' mean energy, so the Huang–Rhys factor is a lower bound. In our tests in GaN, this method's emission peaks were 0.15 to 0.9 eV too low.", "That near the conduction-band bottom, and at so high a charge, (0/−2) may not lie in the gap at all, given the error of the correction for the cell's size.", "At a charge of −3 and −4, where it isn't stable, the last carriers may be the band's own, which only so small a cell holds near the defect. The size correction reaches 2.3 eV in the first supercell, so the energy at a charge of −4 is less sure. The level (0/−2) lies inside r²SCAN's own conduction band, and would leave the gap if it moved with that edge to HSE06's. Only the nearest neighbours are listed, so longer bonds may be left out.", "The functionals r²SCAN, HSE06 and DD-RSH-CAM agree that this defect can turn positive (a donor level), but not on whether it can also turn negative (an acceptor level): in r²SCAN and DD-RSH-CAM it is stable at a charge of +2, 0 and −2; in HSE06 at +2 and 0. A level counts here however deep it is, and needn't dope the crystal. Of the levels that can be compared, (+2/0) differs most: r²SCAN, HSE06 and DD-RSH-CAM put it 32%, 46% and 40% of the way up their gaps, and differ by 14% of the gap. These results aren't independent: each hybrid starts from r²SCAN's structures and spins and tries no other charge, and r²SCAN takes HSE06's band edges.", "The remaining notes are on the crystal's structure and ground state.", "At its size, the gap in r²SCAN is typically 20 to 40% too narrow, by our tests, and can be under half the real one."]}, "run_times": {"this_property": ["Our DFT code, r²SCAN single point (2 atoms, 6×6×6 k-mesh): 3 s on 4 vCPUs (AMD EPYC).", "Our DFT code, HSE06 single point with band energies (2 atoms, 7×7×7 k-mesh, bands at 1 k-point): 8 s on 16 vCPUs (AMD EPYC).", "Our DFT code, r²SCAN single point with band energies (2 atoms, 7×7×7 k-mesh, bands at 4 k-points): 4 s on 4 vCPUs (AMD EPYC).", "Our DFT code, r²SCAN DFPT Γ-point phonons, permittivity and Born charges with their ground state (2 atoms, 8×8×8 k-mesh, further k-points of its own for the field's response): 16 s on 4 vCPUs (Intel Xeon).", "pydefect, finite-size charge corrections, 32 runs: 1 to 3 s each on 4 vCPUs, summing to 64 s.", "Its runs, timed or not, include those on the perfect crystal, and any on an element, but not those behind its hull of competing phases."]}}